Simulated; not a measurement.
{"formula": "Rb3GdI6", "space_group": "C2", "property": "orbital make-up of the electronic states", "method": {"name": "r²SCAN+rVV10, with Löwdin's projections of the states", "program": "our DFT code", "known_error": "In our tests on 61 crystals, our DFT code and VASP agreed within 0.05 eV on a centre and 1 point on a share nine times in ten, but another choice of orbitals often changes a share by 10 to 60% of itself, and typically moves a centre by 0.1 eV, or by 0.3 for an early metal's d and 0.7 for a metal's p."}, "notes": ["Our DFT code projects the states on free atoms' orbitals, made orthogonal by Löwdin's method, and our own script averages over energy, so counts and shares are approximate.", "A shell's centre is the mean energy of the middle 80% of its filled states, over all its element's atoms, and its marks are the means around their 10% and 90% points. Its count includes its share of the bonds, so a formally empty shell has one too.", "r²SCAN puts Gd's filled 4f states about 3 eV too high, and its empty ones too low.", "Energies are from the valence-band top, and states are counted down to −12 eV, or −17 for Rb 4p, Gd 5d and I 5p. A shell may have gaps between its marks, so its centre is a mean and needn't be a level. Weight in a distant band can pull a mark far out, and the centre too.", "The shares of the highest filled and the lowest empty state are means over any states that are degenerate with them. Those within 0.3 eV can differ, since a flatter band nearby can outweigh that state.", "The rest of the states lies in shells that aren't named, such as most elements' outer s, or in no orbital, as between the atoms. Most metals' empty p shells aren't projected on, so their neighbours' counts and shares take in part of that weight.", "The d shell of Gd is wide enough to take in part of the neighbours' states, so its weight in the filled states can be too high.", "These states are calculated without spin–orbit coupling, which would split Gd 4f, I 5p and Rb 4p.", "The remaining notes are on the crystal's structure and ground state.", "The gap of a halide in r²SCAN+rVV10 is typically 25 to 35% too narrow, by our tests.", "With spin–orbit coupling a gap in r²SCAN+rVV10 is usually too narrow, so it needn't be nearer the real one than the gap without.", "r²SCAN+rVV10 can choose the wrong magnetic order, or give one to a crystal that really has none."], "caution": "The crystal's structure or ground state is in some doubt; see the notes after the results.", "structure": {"cell": {"a": 8.863, "b": 14.836, "c": 8.378, "beta": 111.33}, "sites": [["Rb", "2a", 0, 0, 0], ["Rb", "2a", 0, 0.324, 0], ["Rb", "2b", 0, 0.8481, 0.5], ["Gd", "2a", 0, 0.6598, 0], ["I", "4c", 0.1973, 0.6596, 0.7657], ["I", "4c", 0.2243, 0.8049, 0.2272], ["I", "4c", 0.2244, 0.5163, 0.2326]], "relaxed_in": "r²SCAN+rVV10", "starting_structure": "a calculated one, made by putting other elements into a structure from the Materials Project or the Crystallography Open Database and relaxing it with the learned potential PET-OMat"}, "values": {"filled_shells": {"Rb 4p": {"electrons_per_atom": 6.0, "centre_eV": -9.6, "lower_mark_eV": -9.8, "upper_mark_eV": -9.5}, "Gd 5d": {"electrons_per_atom": 1.8, "centre_eV": null, "lower_mark_eV": null, "upper_mark_eV": -1.1}, "Gd 4f": {"electrons_per_atom": 7.1, "centre_eV": -4.29, "lower_mark_eV": -4.3, "upper_mark_eV": -4.3}, "I 5p": {"electrons_per_atom": 5.5, "centre_eV": -0.8, "lower_mark_eV": -1.5, "upper_mark_eV": -0.2}}, "shares_within_0.3_eV_of_the_valence_band_top_percent": {"I 5p": 98, "the rest": 1}, "shares_within_0.3_eV_of_the_conduction_band_bottom_percent": {"Gd 4f": 98, "I 5p": 1, "the rest": 1}, "shares_of_the_highest_filled_state_percent": {"I 5p": 99, "the rest": 1}, "shares_of_the_lowest_empty_state_percent": {"Gd 4f": 99, "the rest": 1}, "other_spins_edge_below_the_valence_band_top_eV": 0.03, "other_spins_edge_above_the_conduction_band_bottom_eV": 0.91, "top_and_bottom_have_opposite_spins": true}, "ground_state": {"method": "r²SCAN+rVV10", "program": "our DFT code", "energy_above_hull_meV_per_atom": 56, "magnetic_order": "ferromagnetic", "kind_of_order_is_decided_in_this_method": false}, "notes_on_the_results": {"notes": ["Part of Gd 5d lies far down, among the s bands, which pull its lower mark down to −9.8 eV, and can pull its centre too, which comes out at −1.99 eV, so neither is given as a value.", "The highest energy at which Rb 4p holds most of the states is −9.42 eV, and the next band begins 5.10 eV above that.", "The remaining notes are on the crystal's structure and ground state.", "Another structure of this formula, one from our own calculations in space group P-31c, lies 13 meV per atom below the crystal.", "The magnetic order is undecided, since the lowest states are too close to rank with confidence. The spins lie 8.4 Å or more apart and hardly couple, so they would be paramagnetic at all but the lowest temperatures."]}, "run_times": {"this_property": ["Our DFT code, r²SCAN+rVV10 single point with density of states (10 atoms, 4×4×4 k-mesh, 448-point k-mesh for the density of states, spin-polarised): 6.6 min on 16 vCPUs (Intel Xeon)."]}}